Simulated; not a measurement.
{"formula": "FeSeO4", "space_group": "Pnma", "property": "orbital make-up of the electronic states", "method": {"name": "r²SCAN+U (U = 2.5 eV on Fe), with Löwdin's projections of the states", "program": "our DFT code", "known_error": "In our tests on eleven compounds of Cr to Ni, VASP's U, which acts on other orbitals than our DFT code's, gave the d states 1 to 9 points more of the valence edge, in one made the lowest empty state another band's, and moved the d states' centre up by up to 0.4 eV and the anion's p down by up to 0.6 in the five where those were compared, while another choice of orbitals often changes a share by 10 to 60% of itself."}, "notes": ["Our DFT code projects the states on free atoms' orbitals, made orthogonal by Löwdin's method, and our own script averages over energy, so counts and shares are approximate.", "A shell's centre is the mean energy of the middle 80% of its filled states, over all its element's atoms, and its marks are the means around their 10% and 90% points. Its count includes its share of the bonds, so a formally empty shell has one too.", "What a shell has below the lowest energy that is counted, as in the 2s bands of N, O and F, is left out, so its count can be short.", "Energies are from the valence-band top, and states are counted down to −12 eV. A shell may have gaps between its marks, so its centre is a mean and needn't be a level. Weight in a distant band can pull a mark far out, and the centre too.", "The U lowers the filled states of the shell that it acts on and raises the empty ones, so these figures depend on its size.", "The shares of the highest filled and the lowest empty state are means over any states that are degenerate with them. Those within 0.3 eV can differ, since a flatter band nearby can outweigh that state.", "These states are calculated without spin–orbit coupling, which would split Se 4p.", "The remaining notes are on the crystal's structure and ground state.", "In our tests on oxides, the gap in r²SCAN with a U missed measured ones by 0.5 eV on average, and was about as often too wide as too narrow.", "r²SCAN+U can choose the wrong magnetic order, or give one to a crystal that really has none."], "caution": "Some of these results are doubtful; see the notes after them.", "values": {"filled_shells": {"Fe 3d": {"electrons_per_atom": 6.1, "centre_eV": -3.19, "lower_mark_eV": -5.9, "upper_mark_eV": -0.3}, "Se 4p": {"electrons_per_atom": 1.4, "centre_eV": -7.27, "lower_mark_eV": -8.1, "upper_mark_eV": -4.4}, "O 2p": {"electrons_per_atom": 4.9, "centre_eV": -4.21, "lower_mark_eV": -8.0, "upper_mark_eV": -2.1}}, "shares_within_0.3_eV_of_the_valence_band_top_percent": {"Fe 3d": 93, "O 2p": 5, "the rest": 2}, "shares_within_0.3_eV_of_the_conduction_band_bottom_percent": {"O 2p": 26, "Fe 3d": 2, "Se 4p": 1, "the rest": 71}, "shares_of_the_highest_filled_state_percent": {"Fe 3d": 91, "O 2p": 7, "the rest": 1}, "shares_of_the_lowest_empty_state_percent": {"O 2p": 23, "Fe 3d": 2, "Se 4p": 1, "the rest": 74}}, "structure": {"cell": {"a": 9.181, "b": 6.833, "c": 4.959}, "sites": [["Fe", "4a", 0, 0, 0], ["Se", "4c", 0.1796, 0.25, 0.4762], ["O", "4c", 0.1194, 0.25, 0.7909], ["O", "4c", 0.361, 0.25, 0.4524], ["O", "8d", 0.125, 0.0484, 0.3295]], "relaxed_in": "r²SCAN+U (U = 2.5 eV on Fe)", "starting_structure": "a guess, made by putting other elements into another crystal's structure, and relaxing or resizing it with learned potentials"}, "ground_state": {"method": "r²SCAN+U", "program": "our DFT code", "energy_above_hull_meV_per_atom": 76, "magnetic_order": "antiferromagnetic"}, "notes_on_the_results": {"notes": ["The rest of the states lies in shells that aren't named, such as most elements' outer s, or in no orbital, as between the atoms. At the conduction-band bottom it is so large that the named shells are a poor description. Most metals' empty p shells aren't projected on, so their neighbours' counts and shares take in part of that weight.", "The remaining notes are on the crystal's structure and ground state.", "The electrons with a U may settle in several states, and this is the lowest that a search found in this cell."]}, "run_times": {"this_property": ["Our DFT code, r²SCAN+U single point with density of states (24 atoms, 60 k-points, 528-point k-mesh for the density of states, spin-polarised): 2.1 min on 16 vCPUs (Intel Xeon)."]}}